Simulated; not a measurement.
{"formula": "Rb2BaZn2Se4", "space_group": "C2/m", "property": "band gap", "method": {"name": "HSE06, without phonons or spin–orbit coupling, but for the values that name the coupling", "program": "dft", "known_error": "In our tests on 150 semiconductors to which it gave 1 to 4 eV, HSE06 missed the measured gap by 0.3 eV on average, and was up to about 1 eV too narrow in ionic ones."}, "notes": ["Coordinates of k are in the reciprocal axes of the conventional cell."], "values": {"band_gap_eV": 2.46, "gap_type": "indirect", "valence_top_at": "zone-boundary point k = (1, 0, −0.5)", "conduction_bottom_at": "Γ", "least_direct_gap_eV": 2.57, "least_direct_gap_at": "Γ", "band_gap_with_spin_orbit_eV": 2.44}, "structure": {"cell": {"a": 16.816, "b": 4.267, "c": 8.459, "beta": 113.38}, "sites": [["Rb", "4i", 0.1251, 0, 0.5539], ["Ba", "2a", 0, 0, 0], ["Zn", "4i", 0.3271, 0, 0.033], ["Se", "4i", 0.2127, 0, 0.1562], ["Se", "4i", 0.4708, 0, 0.2518]], "relaxed_in": "r²SCAN+rVV10", "starting_structure": "a calculated one from the Alexandria database"}, "ground_state": {"method": "r²SCAN+rVV10", "program": "dft", "energy_above_hull_meV_per_atom": 40, "band_gap_eV": 1.9, "magnetic_order": "none"}, "notes_on_the_results": {"notes": ["The gap with spin–orbit coupling is HSE06's, less the 0.02 eV that the coupling takes from the gap in r²SCAN on this structure."]}, "run_times": {"this_property": ["HSE06 single point with band energies (9 atoms, 36 k-points, bands at 5 k-points): 25 s on 16 vCPUs (Intel Xeon).", "r²SCAN single point, 2 runs (9 atoms): 11 s (36 k-points) and 23 s (144 k-points) on 4 vCPUs (Intel Xeon).", "r²SCAN single point with band energies (9 atoms, 36 k-points, bands at 86 k-points): 13 s on 16 vCPUs (Intel Xeon).", "r²SCAN single point with band energies, 2 runs (9 atoms, 36 k-points): 20 s (bands at 21 k-points) and 23 s (bands at 11 k-points) on 4 vCPUs (Intel Xeon).", "r²SCAN+SOC single point with band energies (9 atoms, 36 k-points, with a search for the band edges over many further k-points): 11 s on 16 vCPUs (Intel Xeon).", "Together these used 18 vCPU-minutes.", "Of these, the runs added for a study of the band edges with spin–orbit coupling (methods run: r²SCAN, r²SCAN+SOC) used 12 vCPU-minutes.", "A calculation may also rest on runs that weren't added for it."]}}